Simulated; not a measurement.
{"formula": "Zr4RhZn", "space_group": "P4/mmm", "property": "orbital make-up of the electronic states", "method": {"name": "r²SCAN, with Löwdin's projections of the states", "program": "our DFT code", "known_error": "In our tests on 61 crystals, our DFT code and VASP agreed within 0.05 eV on a centre and 1 point on a share nine times in ten, but another choice of orbitals often changes a share by 10 to 60% of itself, and typically moves a centre by 0.1 eV, or by 0.3 for an early metal's d and 0.7 for a metal's p."}, "notes": ["Our DFT code projects the states on free atoms' orbitals, made orthogonal by Löwdin's method, and our own script averages over energy, so counts and shares are approximate.", "A shell's centre is the mean energy of the middle 80% of its filled states, over all its element's atoms, and its marks are the means around their 10% and 90% points. Its count includes its share of the bonds, so a formally empty shell has one too.", "In our tests against measurement (in arXiv:1505.05245 and arXiv:2007.11150), r²SCAN put the d states of Zn and Cd 1.6 to 3.2 eV too high.", "Energies are from the Fermi level, and states are counted down to −12 eV, or −17 for Zr 4d and Zn 3d. A shell may have gaps between its marks, so its centre is a mean and needn't be a level. Weight in a distant band can pull a mark far out, and the centre too.", "Densities of states are of both spins, and are converged to about 5%, except beside narrow peaks and in dips. Those at the Fermi level are averaged over about 0.1 eV, so beside a steep edge they take in its tail.", "The rest of the states lies in shells that aren't named, such as most elements' outer s, or in no orbital, as between the atoms. Most metals' empty p shells aren't projected on, so their neighbours' counts and shares take in part of that weight."], "structure": {"cell": {"a": 3.311, "c": 10.842}, "sites": [["Zr", "2g", 0, 0, 0.3397], ["Zr", "2h", 0.5, 0.5, 0.1501], ["Rh", "1a", 0, 0, 0], ["Zn", "1d", 0.5, 0.5, 0.5]], "relaxed_in": "r²SCAN", "starting_structure": "a guess, made by putting other elements into another crystal's structure, and relaxing or resizing it with learned potentials"}, "values": {"filled_shells": {"Zr 4d": {"electrons_per_atom": 3.1, "centre_eV": -1.66, "lower_mark_eV": -3.9, "upper_mark_eV": -0.4}, "Rh 4d": {"electrons_per_atom": 8.4, "centre_eV": -2.98, "lower_mark_eV": -4.0, "upper_mark_eV": -1.3}, "Zn 3d": {"electrons_per_atom": 9.9, "centre_eV": -7.28, "lower_mark_eV": -7.4, "upper_mark_eV": -7.1}}, "states_at_the_fermi_level_per_eV_per_atom": 0.67, "mean_states_per_eV_per_atom_in_ranges_from_the_fermi_level": {"−1.5 to 0 eV": 0.99, "−0.3 to 0 eV": 0.72, "0 to 0.3 eV": 0.6, "0 to 1.5 eV": 0.86}, "shares_at_the_fermi_level_percent": {"Zr 4d": 64, "Rh 4d": 14, "the rest": 22}, "states_at_the_fermi_level_per_eV_per_atom_of_its_element": {"Zr 4d": 0.64, "Rh 4d": 0.57, "Zn 3d": 0.012}}, "ground_state": {"method": "r²SCAN", "program": "our DFT code", "energy_above_hull_meV_per_atom": 0, "magnetic_order": "none"}, "notes_on_the_results": {"notes": ["Within 1.5 eV of the Fermi level the density of states, per eV and atom and averaged over about 0.1 eV, is highest (1.81) at −0.75 eV. It stays above half of that from −1.08 to −0.48 eV. Within 1.5 eV of the Fermi level it is lowest (0.54) at +0.75 eV."]}, "run_times": {"this_property": ["Our DFT code, r²SCAN single point with density of states (6 atoms, 484 k-points, 2,400-point k-mesh for the density of states): 40 s on 4 vCPUs (AMD EPYC)."]}}